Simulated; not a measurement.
{"formula": "Cu2CdSiTe4", "space_group": "I-42m", "property": "point defect", "of": {"defect": "Cd vacancy"}, "method": {"name": "HSE06 supercell at one k-point, with the atoms held where r²SCAN+rVV10 left them after a search in PBEsol, and corrected for its size", "program": "VASP 6.6.1, with our DFT code for the band gap and the permittivities, and pydefect 0.10.1 for the correction", "known_error": "This sort of defect wasn't checked systematically, but donors' levels deeper than 0.1 eV were 0.3 eV from measured ones on average, and anion vacancies' 0.5 eV."}, "notes": ["Charges from +2 to −2 were calculated, in a supercell of 48 atoms whose images lie 11.3 Å apart. There, at one mean-value k-point, away from Γ, VASP relaxed ten defect structures with PBEsol, and then, with r²SCAN+rVV10, the best at each charge that the defect held. A relaxation stops, often at its first step in the second functional, once it is predicted to gain under 4 meV more in the first or 8 meV in the second, and that gain is counted. One that runs out of steps may have up to 50 meV left. The size correction (after Kumagai and Oba) uses a static permittivity of 12.4 to 12.6 by axis.", "At a charge of 0 or above, the vacancy's holes can bond the anions around it in many ways. So further starting structures brought those anions together, or moved one towards the empty site. The most promising new structures, if any, were also relaxed in r²SCAN+rVV10, and count where it finds them clearly lower. A still lower one isn't ruled out.", "The remaining notes are on the crystal's structure and ground state.", "r²SCAN+rVV10 puts Cu's and Ag's filled d levels too high, so such a compound's gap is typically 0.6 to 1.1 eV too narrow, and can close.", "With spin–orbit coupling a gap in r²SCAN+rVV10 is usually too narrow, so it needn't be nearer the real one than the gap without."], "caution": "Some of these results are doubtful; see the notes after them.", "values": {"host_band_gap_eV": 1.29, "stable_charges": [0, -1, -2], "further_charges_may_be_stable": true, "transition_levels": [{"charges": "0/-1", "above_valence_band_eV": null, "below_conduction_band_eV": null}, {"charges": "-1/-2", "above_valence_band_eV": null, "below_conduction_band_eV": null}]}, "structure": {"cell": {"a": 6.116, "c": 11.785}, "sites": [["Cu", "4d", 0, 0.5, 0.25], ["Cd", "2a", 0, 0, 0], ["Si", "2b", 0, 0, 0.5], ["Te", "8i", 0.2299, 0.2299, 0.3652]], "relaxed_in": "r²SCAN+rVV10", "starting_structure": "a calculated one from the Materials Project"}, "ground_state": {"method": "r²SCAN+rVV10", "program": "our DFT code", "energy_above_hull_meV_per_atom": 8, "magnetic_order": "none"}, "notes_on_the_results": {"notes": ["VASP then ran HSE06 on two of the defect's structures and on the perfect cell, with the atoms held. Those are the states that were stable in r²SCAN or might become so, and the hybrid hasn't tested any other charge. The valence-band top is the perfect cell's highest level, moved by r²SCAN's step from its k-point to the true top, and the gap of 1.3 eV is HSE06's by our DFT code. These values leave out spin–orbit coupling, which narrows the ground state's gap by 0.17 eV.", "A carrier is widely spread in the hybrid. In so small a cell its exchange with itself and the size correction then make its level too deep, so that isn't settled. In our tests such acceptors came out 0.15 to 0.35 eV deeper than measured.", "As the Fermi level rises through the gap, the defect's charge goes from 0 to −1, then −2. (0/−1) isn't settled: at a charge of 0, a further hole may well be held like the one before it, but this method can't show by how much. (−1/−2) isn't settled, and came out 0.41 eV above the valence-band top and 0.89 eV below the conduction-band bottom. It isn't known whether the defect can turn positive.", "Counting from the valence-band top, the study from r²SCAN+rVV10's energies, in the same gap, has (0/−1) shallow, about 0.04 eV from the valence-band top by a hydrogen-like model; (−1/−2) shallow, about 0.16 eV from the valence-band top by a hydrogen-like model.", "At a charge of −2, its 4 nearest Te (at first 2.83 Å away) move about 0.25 Å inwards. At a charge of −1, with one unpaired electron, its 4 nearest Te (at first 2.83 Å away) move about 0.25 Å inwards.", "At a charge of −1 a carrier has a wide orbital, which in so small a cell gains up to 0.10 eV too much by exchange with itself, so it may be bound that much less.", "The study in r²SCAN has these doubts, which the hybrid hasn't tested. With the Fermi level at the conduction-band bottom, Cu on Cd's site and a distant vacancy of Cu together cost 0.6 eV less, so there this vacancy may turn into such a pair."]}, "run_times": {"this_property": ["Our DFT code, r²SCAN single point, 2 runs (8 atoms): 11 s (75 k-points) and 17 s (200 k-points) on 4 vCPUs (Intel Xeon).", "Our DFT code, r²SCAN single point with band energies, 3 runs (8 atoms, 5×5×5 k-mesh): from 7 s (bands at 4 k-points) to 17 s (bands at 70 k-points) on 4 vCPUs (AMD EPYC), summing to 32 s.", "Our DFT code, HSE06 single point with band energies (8 atoms, 75 k-points, bands at 3 k-points): 75 s on 16 vCPUs (Intel Xeon).", "Our DFT code, r²SCAN DFPT Γ-point phonons, permittivity and Born charges with their ground state (8 atoms, 200 k-points, further k-points of its own for the field's response): 4.3 min on 4 vCPUs (Intel Xeon 6975P-C).", "pydefect, finite-size charge corrections, 7 runs: 2 to 3 s each on 4 vCPUs, summing to 17 s.", "Its runs, timed or not, include those on the perfect crystal, and the semilocal search for the defect's structures."]}}